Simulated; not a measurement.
{"formula": "TiTa3S6", "space_group": "P6_322", "property": "magnetic moments under pressure", "method": {"name": "r²SCAN, from cells of slightly less and more volume with the shape and atoms relaxed, at 0 K", "program": "dft", "known_error": "In our tests of r²SCAN on three strongly magnetic metals, the net moment's fall with pressure was within 12% of the measured one in two of them, but three times too small in YFe₂, and in 29 crystals whose d ln m/d ln V was 1 or more, another meta-GGA found no magnetic order in half, and typically differed by a factor of two in the rest."}, "notes": ["The values leave out spin–orbit coupling.", "The remaining notes are on the crystal's structure and ground state.", "Without a U, r²SCAN can turn an insulating sulfide or selenide with moments into a metal, as r²SCAN did GaV₄S₈ in our tests, though most such metals had no gap in HSE06 either.", "r²SCAN can give a metal moments that are too large, or that the real one lacks, and can choose the wrong order."], "caution": "The crystal's structure or ground state is in some doubt; see the notes after the results.", "values": {"log_moment_slope_with_log_volume": null, "hydrostatic_bulk_modulus_GPa": 100}, "structure": {"cell": {"a": 5.756, "c": 12.579}, "sites": [["Ti", "2c", "1/3", "2/3", 0.25], ["Ta", "2a", 0, 0, 0], ["Ta", "4f", "1/3", "2/3", 0.5018], ["S", "12i", 0.0014, 0.3331, 0.125]], "relaxed_in": "r²SCAN", "starting_structure": "a guess, made by putting other elements into another crystal's structure, and relaxing or resizing it with learned potentials"}, "ground_state": {"method": "r²SCAN", "program": "dft", "energy_above_hull_meV_per_atom": 0, "magnetic_order": "ferromagnetic", "kind_of_order_is_decided_in_this_method": false}, "notes_on_the_results": {"notes": ["With 0.5% less and more volume (steps of 0.005 in ln V), and the shape and atoms relaxed, in the same magnetic order, the pressure changes by +0.512 and −0.489 GPa, which is a bulk modulus of 100 GPa. Each 1% of volume changes a by 0.27% and c by 0.46%.", "The usual steps of 2%, with a looser tolerance on the forces, were set aside, since their modulus differed from the one that their energies imply. The cause may be numerical, but these results may also hold only for small changes of volume.", "The three cells that give the values were all relaxed in the DFT code. The run times, inputs and messages also cover those of the larger steps.", "The remaining notes are on the crystal's structure and ground state.", "The magnetic order is undecided, since the lowest states are too close to rank with confidence."]}, "run_times": {"this_property": ["r²SCAN relaxation in a fixed cell, 8 runs (20 atoms, 252 k-points, spin-polarised): from 47 s (2 steps) to 10 min (3 steps) on 16 vCPUs, summing to 29 min.", "r²SCAN relaxation in a fixed cell, 5 runs (20 atoms, 252 k-points, spin-polarised): from 1.7 min (3 steps) to 7.2 min (4 steps) on 16 vCPUs (Intel Xeon), summing to 16 min.", "Together these used 12 vCPU-hours."]}}